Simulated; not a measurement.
{"title": "On α-AlF₃(01-12) with one added AlF₃ unit, one Al atom takes 2 NH₂ in exchange for the surface's halide", "sort": "ligand exchange", "process": "A model of a step in thermal atomic layer etching. Materials and reagents are varied systematically, so this pair needn't be a known or workable etch.", "surface": "α-AlF₃(01-12) with one added AlF₃ unit. The reacting atom is the added Al. It starts with 5 F as neighbours, of which 1 F is terminal.", "notation": "Each energy is that of its equation's right side less the left, so it's negative where energy is released. What isn't in square brackets is a gas.", "series": [{"series": "On fluorides and fluorinated surfaces, a metal atom takes 2 NH₂ in exchange for the surface's halide", "what_changes": "the surface", "here": "α-AlF₃(01-12) with one added AlF₃ unit"}, {"series": "On surfaces of AlF₃, a metal atom takes 2 NH₂ in exchange for the surface's halide", "what_changes": "the face or the site", "here": "α-AlF₃(01-12) with one added AlF₃ unit"}, {"series": "On α-AlF₃(01-12) with one added AlF₃ unit, one Al atom takes 2 of an anionic ligand in exchange for the surface's halide", "what_changes": "the ligand", "here": "NH₂"}, {"series": "On α-AlF₃(01-12) with one added AlF₃ unit, one Al atom takes one NH₂ after another", "what_changes": "their number", "here": 2}], "method": {"slab": "The slab was cut from the crystal, at r²SCAN+rVV10's lattice, as a stoichiometric and nonpolar one whose ending the learned potential PET-MAD chose. Both its sides were relaxed in r²SCAN+rVV10 before its lowest atoms were held. One formula unit was then put on top, in the lowest place that the potential found, as a model of a rough surface. For this record DFT relaxed all but the 56 held atoms of the slab's 196 (Al₄₉F₁₄₇), in a periodic cell of 13.87 by 13.87 Å at 88° (1.92 nm²) that is 32.5 Å high.", "dft": "Plane-wave PAW DFT in our DFT code, with a cutoff of 570 eV (around which the plane waves fade out), the Γ point alone, Gaussian smearing of 0.02 eV and a dipole correction. Each gas is one molecule in a box, at the same cutoff. Structures were converged on r²SCAN+rVV10's own forces, to 0.03 eV/Å unless a doubt says otherwise, by our optimiser, in which a learned potential only chooses the next point. Each energy is then a single point with a search for lower electronic states, magnetic ones included. The values in HSE06-D3(BJ), rev-vdW-DF2, RPBE and ωB97M-V are such single points on r²SCAN+rVV10's structures, and not those methods' own minima or saddles. RPBE has no dispersion term, so can put a state that dispersion binds, as it does a large adsorbed molecule, far too high.", "search": "Each changed surface was searched with the potential PET-MAD-S 1.6, learned from r²SCAN without spin, with D3(BJ) added, in 144 to 480 relaxations from random starts, short hot dynamics, ligands placed anew and hops of anions. Only forms in which every ligand is whole and bonded to the reacting atom, and no other metal atom has moved by over 1.6 Å, were counted. Those counts include a deeper search, from new starts and with more moves of anions, for the surface with 2 NH₂ on its Al atom and 2 F fewer and the surface without its Al atom and 3 F. The vacancy was also searched without the limit on moves, which gained 0.1 eV at most. More starts were then made from these states' forms and their relatives' (with other ligands, or more or fewer, on this slab or a like one), and most were first relaxed and ranked with a second learned potential. Such a start led DFT to the given form of [the surface with 1 NH₂ on its Al atom and 1 F fewer] and [the surface with 2 NH₂ on its Al atom and 2 F fewer]. This record's counts and times leave out that ranking, and the starts that weren't kept. Molecules' shapes and spins were searched with the learned potential OrbMol-v2. DFT relaxed the lowest one or few of each, and its own lowest is given. A lower form may exist.", "crystal": "The bulk crystal is AlF₃ in the space group R-3c, relaxed in r²SCAN+rVV10, with a 5×5×5 mesh of k-points."}, "known_errors": ["This sort missed our check against the temperatures at which chlorosilanes and TiCl₄ begin to etch fluoride powders, which tests only an order. Over 17 cases, the energy of an atom's whole removal from one flat face in r²SCAN+rVV10 put 28 of 38 like pairs (74%) in the measured order, where the mark was 75% and chance gives 50%. Those cases rest on seven slabs, and no other ligand or sort of surface was tested.", "A search with twice the effort and another seed led DFT to a form of one of the changed surfaces over 0.1 eV lower in 11 of 46 repeated cases (by up to 1.33 eV). Those repeats were made without any deeper search. On halides, slabs with 1.5 to 2.1 times the atoms changed 12 cases' energies by 0.076 eV on average (2.1% of their mean size), and by at most 0.22. VASP, on the same structures and where it found the same total moments, changed 26 cases' energies by 0.035 eV on average (1.3% of their mean size), and by at most 0.18. A finer k-mesh changed 24 cases' energies by 0.007 eV on average (0.2% of their mean size), and by at most 0.08.", "With two or more ligands on the atom, one search alone can miss a far lower form. ", "Molecules and crystals passed our check of the changes between like cases, against measured or tabulated enthalpies, which include the vibrations that these energies lack. r²SCAN+rVV10's mean errors, with their shares of the enthalpies' mean size, were 0.17 eV (5%) for 19 sublimations of halides, 0.10 eV (9%) for 13 gaseous dimers and adducts, 0.31 eV (33%) for 9 gas reactions that each exchange two to four F for Cl (half of it from InF₃ alone) and 0.33 eV (35%) for 4 reactions that form gaseous acetylacetonates. In the first two groups its values mostly lie above the enthalpies. On r²SCAN+rVV10's structures the four shares were 4, 8, 50 and 52% in HSE06-D3(BJ); 11, 10, 39 and 46% in rev-vdW-DF2; 43, 42, 41 and 53% in RPBE; 4, 5, 35 and 24% in ωB97M-V.", "Energies are electronic ones, extrapolated to no smearing, with no zero-point, thermal or entropy terms and no spin–orbit coupling. They hold for this slab and coverage, and the slab's size wasn't varied for this case.", "These are differences between minima. No barrier was calculated, nor any decomposition of the ligands, and each gas is the one written molecule, though some would condense or form larger ones."], "values": [{"quantity": "energy to take up the last ligand from its acid", "definition": "[the surface with 1 NH₂ on its Al atom and 1 F fewer] + NH₃ → [the surface with 2 NH₂ on its Al atom and 2 F fewer] + HF", "eV": {"r²SCAN+rVV10": 0.55, "HSE06-D3(BJ)": 0.42, "rev-vdW-DF2": 0.48, "RPBE": 0.59, "ωB97M-V": 0.49}, "agreement": "The 4 methods with dispersion agree on the sign, and span 0.13 eV, or 24% of r²SCAN+rVV10's value. RPBE, without dispersion, has the same sign as r²SCAN+rVV10."}, {"quantity": "energy for the atom to leave with its ligands", "definition": "[the surface with 2 NH₂ on its Al atom and 2 F fewer] → [the surface without its Al atom and 3 F] + AlF(NH₂)₂", "eV": {"r²SCAN+rVV10": 4.68, "HSE06-D3(BJ)": 4.45, "rev-vdW-DF2": 4.12, "RPBE": 2.83, "ωB97M-V": 4.53}, "agreement": "The 4 methods with dispersion agree on the sign, and span 0.56 eV, or 12% of r²SCAN+rVV10's value. RPBE, without dispersion, has the same sign as r²SCAN+rVV10."}, {"quantity": "energy for the atom to leave as its plain halide", "definition": "[the starting surface] → [the surface without its Al atom and 3 F] + AlF₃", "eV": {"r²SCAN+rVV10": 3.51, "HSE06-D3(BJ)": 3.19, "rev-vdW-DF2": 2.85, "RPBE": 1.82, "ωB97M-V": 3.32}, "agreement": "The 4 methods with dispersion agree on the sign, and span 0.66 eV, or 19% of r²SCAN+rVV10's value. RPBE, without dispersion, has the same sign as r²SCAN+rVV10."}, {"quantity": "energy of the whole removal from this site", "definition": "[the starting surface] + 2 NH₃ → [the surface without its Al atom and 3 F] + AlF(NH₂)₂ + 2 HF", "eV": {"r²SCAN+rVV10": 5.4, "HSE06-D3(BJ)": 4.95, "rev-vdW-DF2": 4.68, "RPBE": 3.68, "ωB97M-V": 5.13}, "agreement": "The 4 methods with dispersion agree on the sign, and span 0.72 eV, or 13% of r²SCAN+rVV10's value. RPBE, without dispersion, has the same sign as r²SCAN+rVV10."}, {"quantity": "energy of the whole removal from the bulk crystal", "definition": "[one Al atom's share of the bulk crystal] + 2 NH₃ → AlF(NH₂)₂ + 2 HF", "eV": {"r²SCAN+rVV10": 5.32, "HSE06-D3(BJ)": 4.9, "rev-vdW-DF2": 4.66, "RPBE": 3.68, "ωB97M-V": 5.07}, "agreement": "The 4 methods with dispersion agree on the sign, and span 0.66 eV, or 12% of r²SCAN+rVV10's value. RPBE, without dispersion, has the same sign as r²SCAN+rVV10."}], "notes": ["With 1 NH₂, the Al atom has moved 3.4 Å from its site.", "With 2 NH₂, the Al atom has moved 3.4 Å from its site."], "states": {"about": "All of these are r²SCAN+rVV10's, unless a key names another method. An atom's number is its place in the cell, and a bonded neighbour is any atom within about 1.3 times the sum of the covalent radii. A slab's gap and edges are those of the whole thin slab at its k-points, surface states and underside included, so they aren't the material's own. Where a molecule has no bound empty level, its LUMO is a state of its box. The dipole is the whole cell's, and is positive where its positive end is on top. Numbers differ from state to state. Positions are those of the reacting atom, its ligands and their bonded neighbours, or of the atoms around a vacancy, with the vacuum along +z.", "each": [{"state": "the starting surface", "formula": "Al₄₉F₁₄₇", "bonded_neighbours_Å": {"Al193": "F195 1.63, F181 1.83, F196 1.84, F194 1.84, F183 1.85"}, "bonds_that_tie_it_to_the_surface_Å": {"Al193": [1.83, 1.84, 1.84, 1.85]}, "bader_charges_e": {"Al193": 2.64}, "gap_eV": {"r²SCAN+rVV10": 6.67, "HSE06-D3(BJ)": 8.11}, "band_edges_from_the_vacuum_eV": {"r²SCAN+rVV10": {"highest_filled": -9.94, "lowest_empty": -3.27}, "HSE06-D3(BJ)": {"highest_filled": -11.13, "lowest_empty": -3.02}}, "dipole_e_Å": 0.18, "positions_Å": "F181 3.50 0.83 16.38; F183 1.04 3.36 16.57; Al193 2.30 2.06 16.99; F194 1.07 0.82 16.41; F195 2.34 2.02 18.61; F196 3.59 3.25 16.41"}, {"state": "the surface with 1 NH₂ on its Al atom and 1 F fewer", "formula": "Al₄₉NH₂F₁₄₆", "other_starts_relaxed_by_dft_lie_higher_by_eV": [0.2, 0.23, 0.42], "bonded_neighbours_Å": {"Al193": "F195 1.64, F194 1.84, F178 1.91, F183 1.92, N196 1.96"}, "bonds_that_tie_it_to_the_surface_Å": {"Al193": [1.84, 1.91, 1.92]}, "ligands'_bonds_to_metal_atoms_Å": ["NH₂: N196–Al47 1.94, N196–Al193 1.96"], "rise_from_its_starting_place_Å": 0.0, "bader_charges_e": {"Al193": 2.61, "N196": -1.6, "sum over the ligands": -0.77}, "gap_eV": {"r²SCAN+rVV10": 6.67, "HSE06-D3(BJ)": 7.87}, "dipole_e_Å": 0.42}, {"state": "the surface with 2 NH₂ on its Al atom and 2 F fewer", "formula": "Al₄₉N₂H₄F₁₄₅", "other_starts_relaxed_by_dft_lie_higher_by_eV": [0.12, 0.17, 0.21, 0.21], "bonded_neighbours_Å": {"Al193": "F194 1.65, F178 1.88, F183 1.93, N195 1.98, N198 2.00"}, "bonds_that_tie_it_to_the_surface_Å": {"Al193": [1.88, 1.93]}, "ligands'_bonds_to_metal_atoms_Å": ["NH₂: N195–Al47 1.94, N195–Al193 1.98", "NH₂: N198–Al18 1.93, N198–Al193 2.00"], "rise_from_its_starting_place_Å": 0.03, "bader_charges_e": {"Al193": 2.59, "N195": -1.6, "N198": -1.55, "sum over the ligands": -1.56}, "gap_eV": {"r²SCAN+rVV10": 6.4, "HSE06-D3(BJ)": 7.51}, "band_edges_from_the_vacuum_eV": {"r²SCAN+rVV10": {"highest_filled": -9.24, "lowest_empty": -2.84}, "HSE06-D3(BJ)": {"highest_filled": -10.11, "lowest_empty": -2.6}}, "dipole_e_Å": 0.66, "positions_Å": "Al18 -3.00 0.38 14.87; Al47 0.41 0.38 14.70; F178 -2.29 3.38 16.33; F183 0.13 3.51 16.49; Al193 -1.08 2.11 17.02; F194 -1.11 2.37 18.65; N195 0.30 0.75 16.60; H196 1.20 1.05 16.96; H197 0.11 -0.11 17.12; N198 -2.62 0.88 16.70; H199 -2.47 0.04 17.25; H200 -3.40 1.35 17.17"}, {"state": "NH₃", "formula": "NH₃", "bonded_neighbours_Å": {"H1": "N2 1.01"}, "bader_charges_e": {"H1": 0.35, "N2": -1.05}}, {"state": "HF", "formula": "HF", "bonded_neighbours_Å": {"H1": "F2 0.92"}, "bader_charges_e": {"H1": 0.72, "F2": -0.72}}, {"state": "the surface without its Al atom and 3 F", "formula": "Al₄₈F₁₄₄", "bonded_neighbours_Å": {"F180": "Al35 1.66", "F192": "Al45 1.66", "Al45": "F192 1.66, F173 1.84, F169 1.84, F182 1.85, F174 1.86, F168 1.90", "Al34": "F150 1.73, F173 1.76, F149 1.76, F148 1.76, F152 1.76", "Al47": "F146 1.73, F65 1.75, F169 1.76, F145 1.76, F175 1.76", "F182": "Al16 1.76, Al45 1.85", "Al16": "F101 1.73, F102 1.75, F100 1.76, F182 1.76, F103 1.76"}, "gap_eV": {"r²SCAN+rVV10": 6.76, "HSE06-D3(BJ)": 8.2}, "dipole_e_Å": 0.0, "positions_Å": "Al16 -2.95 3.88 14.53; Al34 3.98 3.88 14.53; Al45 0.55 3.86 14.92; Al47 0.38 0.41 14.53; F180 3.59 0.81 16.50; F182 -1.21 4.09 14.41; F192 0.24 4.27 16.49"}, {"state": "AlF(NH₂)₂", "formula": "AlN₂H₄F", "bonded_neighbours_Å": {"Al1": "F2 1.65, N3 1.76, N6 1.76"}, "bader_charges_e": {"Al1": 2.52, "F2": -0.89, "N3": -1.59, "N6": -1.59}, "homo_lumo_gap_eV": {"r²SCAN+rVV10": 5.32, "HSE06-D3(BJ)": 5.86}, "positions_Å": "Al1 8.04 7.89 7.78; F2 8.21 7.36 6.23; N3 6.87 7.07 8.81; H4 6.66 7.29 9.76; H5 6.29 6.30 8.50; N6 9.03 9.23 8.32; H7 9.70 9.70 7.74; H8 9.02 9.64 9.23"}, {"state": "AlF₃", "formula": "AlF₃", "bonded_neighbours_Å": {"Al1": "F4 1.63, F3 1.63, F2 1.63"}, "bader_charges_e": {"Al1": 2.6, "F4": -0.87}}]}, "run_times": ["r²SCAN+rVV10 relaxation in our DFT code, with the learned potential PET-MAD choosing the steps, 12 runs (192 to 200 atoms): 95 to 234 s each on 16 vCPUs (AMD EPYC, AMD EPYC 9755, Intel Xeon).", "r²SCAN+rVV10 single point in our DFT code, with a search for lower electronic states, 12 runs (192 to 200 atoms): 101 to 405 s each on 16 vCPUs (AMD EPYC, AMD EPYC 9755, Intel Xeon).", "search for low forms with the learned potential PET-MAD and D3(BJ), 7 runs (192 to 200 atoms): 2,200 to 7,269 s each on 16 vCPUs (AMD EPYC, Intel Xeon).", "search for low forms with the learned potential PET-MAD and D3(BJ) (196 atoms): 4,768 s on 32 vCPUs (AMD EPYC).", "rev-vdW-DF2 single point in our DFT code, with a search for lower electronic states, 5 runs (192 to 200 atoms): 75 to 195 s each on 16 vCPUs (AMD EPYC, AMD EPYC 9755).", "RPBE single point in our DFT code, with a search for lower electronic states, 5 runs (192 to 200 atoms): 63 to 135 s each on 16 vCPUs (AMD EPYC, AMD EPYC 9755, Intel Xeon).", "HSE06-D3(BJ) single point in our DFT code, with a search for lower electronic states (196 atoms): 17 s on one H200.", "ωB97M-V single point in our DFT code, with a search for lower electronic states (196 atoms): 52 s on one H200.", "HSE06-D3(BJ) single point in our DFT code, with a search for lower electronic states, 2 runs (198 to 200 atoms): 21 s each on one H100.", "ωB97M-V single point in our DFT code, with a search for lower electronic states, 2 runs (198 to 200 atoms): 51 to 53 s each on one H100.", "search for a molecule's low forms with the learned potential OrbMol-v2, 4 runs (2 to 8 atoms): 16 to 31 s each on 8 vCPUs (AMD EPYC, Intel Xeon).", "r²SCAN+rVV10 relaxation of a molecule in our DFT code, with the learned potential OrbMol-v2 choosing the steps, 4 runs (2 to 8 atoms): 12 to 25 s each on 16 vCPUs (AMD EPYC, Intel Xeon).", "r²SCAN+rVV10 single point of a molecule in our DFT code, with a search for lower electronic states, 4 runs (2 to 8 atoms): 29 to 81 s each on 8 vCPUs (AMD EPYC, Intel Xeon).", "rev-vdW-DF2 single point of a molecule in our DFT code, with a search for lower electronic states, 4 runs (2 to 8 atoms): 18 to 50 s each on 8 vCPUs (AMD EPYC, Intel Xeon).", "RPBE single point of a molecule in our DFT code, with a search for lower electronic states, 4 runs (2 to 8 atoms): 9 to 29 s each on 8 vCPUs (AMD EPYC, Intel Xeon).", "HSE06-D3(BJ) single point of a molecule in our DFT code, with a search for lower electronic states, 4 runs (2 to 8 atoms): 19 to 60 s each on 8 vCPUs (AMD EPYC, Intel Xeon).", "ωB97M-V single point of a molecule in our DFT code, with a search for lower electronic states, 4 runs (2 to 8 atoms): 63 to 488 s each on 8 vCPUs (AMD EPYC, Intel Xeon).", "HSE06-D3(BJ) single point in our DFT code, with a search for lower electronic states, 2 runs (192 atoms): 418 to 428 s each on 16 vCPUs (AMD EPYC).", "ωB97M-V single point in our DFT code, with a search for lower electronic states, 2 runs (192 atoms): 1,727 to 2,219 s each on 16 vCPUs (AMD EPYC).", "r²SCAN+rVV10 single point of the bulk crystal in our DFT code, with a search for lower electronic states (8 atoms): 4 s on 16 vCPUs (AMD EPYC).", "rev-vdW-DF2 single point of the bulk crystal in our DFT code, with a search for lower electronic states (8 atoms): 4 s on 16 vCPUs (AMD EPYC).", "RPBE single point of the bulk crystal in our DFT code, with a search for lower electronic states (8 atoms): 3 s on 16 vCPUs (AMD EPYC).", "HSE06-D3(BJ) single point of the bulk crystal in our DFT code, with a search for lower electronic states (8 atoms): 42 s on 16 vCPUs (AMD EPYC).", "ωB97M-V single point of the bulk crystal in our DFT code, with a search for lower electronic states (8 atoms): 23 s on one H200."]}